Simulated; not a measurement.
{"material": "amorphous SiO₂/largely crystalline HfO₂ with an oxide layer of 75% Al and 25% Ba", "family": "dipole layers between amorphous silica and largely crystalline hafnia", "design": {"dopant": "Ba", "codopant": "Al", "share": 75}, "added_cations_1e14_per_cm2": {"Al": 5.44, "Ba": 1.81}, "method": "Learned potentials made this structure. NEP89 quenched the two films, and PET-MAD relaxed them, and then, with every mass set to 25 u, melted the middle of the stack at 5000 K, held it at 3200 K for 4.5 ps, cooled it to 1400 K in 9 ps and then to 100 K, and relaxed it. r²SCAN at 500 eV (PAW, Γ point, dipole correction) then relaxed it for up to 12 steps, towards 0.12 eV/Å. Atoms tagged 0 stayed where the potentials put them, and those tagged 2 moved as one body. The undoped stacks' and crystalline oxides' values were calculated beforehand in the DFT code, with the same PAW files. A threshold shift is the vacuum step of a blank, which is the same stack with a layer of HfO₂, less this stack's.", "check_against_measurements": "This method missed its check: for six elements, differences between mean shifts were 0.32 V off, where 0.25 was allowed and predicting no change gives 0.44. That supports a large change's direction, and not its size. The other quantities are unchecked. Measured with Al alone, in other stacks: +40 mV for each 10¹⁴/cm² (Suarez-Segovia et al., IEEE Electron Device Letters), and +0.12 V for 0.56 nm of its oxide (Zheng et al., IEEE Transactions on Electron Devices, 2022). No measured shift was compared for Ba.", "limits": "There is no silicon channel, gate metal or fixed charge, and the layer was put at the interface by hand. The potentials have no explicit long-range electrostatics. PET-MAD's energies favour large dipoles more than r²SCAN's do, so it probably exaggerates differences between layers. The slab's free faces can set its gap. The melt's height is fixed by an assumed volume for each oxide, which the added thickness mostly repeats.", "note": "This is one small glass. Its step scatters from glass to glass by 0.6 to 1.2 V, depending on the layer, so only the mean of many is a prediction. A state's shares are as the DFT code divides it among the atoms, and another division would give other shares.", "zero_of_the_shifts": "The blank only adds HfO₂ to HfO₂, which should shift nothing, yet its vacuum step lies 0.26 ± 0.05 V from that of the stack with no layer, for an unknown cause. So the zero of these shifts is unsure by about that much, and those from the blank were mostly more negative than the measured ones.", "threshold_shift_of_all_cells_V": {"mean": -0.43, "standard_error": 0.08, "cells": 127, "mean_from_the_stack_with_no_layer": -0.165}, "r2SCAN": {"vacuum_step_hafnia_less_silica_eV": -0.962, "slab_gap_eV": 3.011, "highest_filled_state_shares": {"Si": 0.04, "O": 0.94, "Hf": 0.0, "Ba": 0.02, "Al": 0.0}, "lowest_empty_state_shares": {"Si": 0.53, "O": 0.45, "Hf": 0.0, "Ba": 0.01, "Al": 0.0}, "threshold_shift_V": 0.34, "largest_force_left_eV_per_angstrom": 0.105, "dopants": {"Al": {"effective_coordination_number": 4.22, "oxygen_bond_angstrom": 1.799, "share_of_its_oxygens_on_Si": 0.19, "share_of_its_oxygens_on_Hf": 0.81}, "Ba": {"effective_coordination_number": 4.86, "oxygen_bond_angstrom": 2.713, "share_of_its_oxygens_on_Si": 0.64, "share_of_its_oxygens_on_Hf": 0.64}}, "Si_O_Si_bridges": 41, "oxygens_on_one_Si": 13, "O_O_bonds": 0}, "structure_from_the_learned_potentials": {"cell_angstrom": [10.5, 10.5, 29.0], "elements": "Si O O Si Si O O O O Si O O O Si O Si O Si O O O O Si O Si Si Si Si O O Si O O O Si Si Si Si O O O O Si O O O Si O O O O O O O O Si O O O O O O O O O Si O Si O Si O Si O O O Hf O O Hf O Hf Hf Hf O O Hf Hf O Hf O O O Hf O Hf O O O O O Hf Hf O O Hf O Hf O O O O O O Hf Hf O O Hf O O O O O Hf O Hf O O O Hf O Hf O O O Hf Hf O O Hf O O O O O O O Ba O O Al Al Ba O Al O O O O Al Al Al O", "tags": "0111101011101010110111000111001100110100100001010011111111011110001000012122112121212112222112111121222122111121111221221211222222122112121121211111111111111111111", "positions_angstrom": [[6.169, 8.598, 8.597], [0.115, 10.338, 11.673], [9.882, 3.183, 9.727], [9.214, 0.656, 11.615], [8.481, 7.194, 12.56], [3.147, 6.063, 6.837], [3.049, 5.294, 11.483], [7.966, 6.501, 6.094], [5.688, 8.043, 10.074], [6.603, 0.155, 12.783], [9.169, 1.992, 12.439], [3.481, 0.656, 8.257], [8.661, 5.689, 13.173], [1.668, 5.991, 7.528], [5.436, 9.726, 12.085], [1.436, 3.488, 6.228], [9.945, 10.193, 14.948], [1.613, 9.84, 11.898], [7.749, 8.847, 8.788], [7.451, 3.254, 18.127], [4.965, 1.238, 10.274], [2.041, 8.504, 11.021], [9.06, 3.06, 6.574], [9.16, 4.525, 7.218], [2.323, 1.757, 8.445], [1.546, 5.14, 11.843], [4.394, 5.627, 12.425], [1.136, 7.504, 10.159], [2.502, 4.258, 5.215], [5.231, 5.897, 5.437], [8.894, 7.908, 9.476], [8.577, 7.192, 10.912], [0.892, 1.212, 8.966], [1.892, 6.64, 9.007], [5.682, 8.184, 11.714], [0.826, 3.944, 14.615], [6.396, 6.218, 6.581], [0.178, 8.902, 14.286], [6.425, 4.864, 7.518], [9.197, 1.808, 7.607], [6.633, 10.266, 14.333], [5.918, 7.503, 7.437], [6.14, 3.351, 6.941], [2.119, 2.193, 6.892], [5.834, 2.175, 8.011], [2.847, 2.608, 9.769], [3.899, 4.96, 5.865], [4.142, 5.127, 13.942], [10.445, 3.09, 5.634], [4.702, 3.563, 6.192], [0.738, 7.927, 15.48], [2.678, 0.468, 11.496], [0.626, 6.239, 11.187], [1.033, 4.202, 12.982], [4.488, 7.234, 12.274], [3.567, 1.752, 11.006], [3.752, 2.658, 12.301], [8.922, 0.753, 9.991], [7.493, 2.953, 6.059], [10.282, 6.551, 17.582], [6.922, 7.651, 12.671], [10.418, 8.449, 9.672], [1.529, 9.311, 13.453], [9.209, 6.753, 8.425], [0.376, 6.528, 6.607], [5.028, 0.92, 8.676], [7.977, 10.172, 12.061], [9.854, 1.72, 9.09], [5.696, 10.062, 8.176], [9.309, 6.097, 6.977], [1.32, 4.409, 7.588], [0.734, 6.507, 16.264], [7.268, 10.167, 21.967], [5.45, 8.468, 20.102], [2.014, 2.432, 23.733], [5.518, 3.803, 22.257], [9.97, 1.27, 17.596], [8.388, 4.812, 16.383], [3.77, 6.387, 23.36], [4.159, 5.703, 18.813], [2.018, 3.802, 22.26], [3.794, 1.956, 19.696], [9.017, 9.053, 22.26], [9.288, 1.061, 20.067], [5.52, 5.241, 23.784], [7.455, 1.992, 19.689], [7.372, 7.455, 19.665], [7.266, 7.641, 21.776], [0.27, 6.388, 23.36], [0.265, 7.64, 21.776], [9.017, 7.683, 23.733], [7.612, 0.283, 18.41], [2.141, 10.055, 18.039], [5.519, 10.492, 23.783], [0.225, 7.642, 19.542], [1.982, 8.78, 20.137], [6.988, 5.636, 18.976], [9.012, 3.605, 20.107], [2.015, 7.682, 23.735], [1.75, 1.077, 19.424], [2.017, 9.052, 22.261], [7.269, 6.388, 23.359], [3.762, 7.64, 21.777], [5.62, 4.706, 11.961], [0.268, 1.139, 23.358], [0.268, 10.166, 21.97], [0.285, 2.385, 19.611], [3.357, 8.348, 17.876], [5.536, 4.479, 16.873], [2.178, 5.926, 16.712], [0.264, 2.39, 21.774], [2.116, 3.527, 20.133], [7.435, 1.816, 15.942], [9.377, 1.377, 15.754], [8.939, 4.876, 18.416], [9.018, 10.491, 23.783], [3.761, 2.39, 21.774], [5.246, 3.257, 13.518], [0.269, 4.917, 21.97], [2.018, 10.49, 23.784], [1.79, 6.295, 19.576], [5.515, 2.433, 23.729], [8.946, 8.876, 20.028], [2.292, 4.711, 18.39], [2.02, 5.24, 23.785], [3.768, 1.139, 23.358], [9.015, 2.433, 23.729], [3.768, 4.916, 21.97], [5.515, 7.682, 23.731], [9.018, 3.804, 22.258], [3.861, 0.133, 18.879], [7.268, 1.139, 23.356], [3.767, 10.166, 21.97], [5.268, 10.264, 16.654], [0.347, 3.94, 18.216], [5.517, 9.054, 22.259], [3.539, 7.487, 19.651], [7.263, 2.392, 21.773], [5.381, 3.511, 20.007], [5.772, 9.915, 18.472], [9.019, 5.242, 23.783], [6.824, 8.208, 17.958], [7.269, 4.919, 21.968], [3.39, 2.953, 17.859], [6.978, 3.94, 14.515], [6.286, 1.747, 12.7], [0.255, 5.412, 15.102], [4.791, 6.868, 16.053], [9.177, 6.356, 19.808], [2.332, 0.678, 16.471], [5.603, 4.614, 18.629], [9.297, 10.313, 18.793], [7.975, 3.764, 11.04], [9.878, 3.173, 14.798], [3.17, 2.173, 16.197], [2.029, 3.243, 15.337], [0.191, 9.277, 18.263], [9.601, 8.09, 13.342], [4.716, 2.098, 15.23], [5.979, 0.807, 15.527], [8.611, 4.674, 14.623], [6.97, 3.614, 16.366], [5.716, 1.032, 19.902]]}, "structure_after_r2SCAN": {"cell_angstrom": [10.5, 10.5, 29.0], "elements": "Si O O Si Si O O O O Si O O O Si O Si O Si O O O O Si O Si Si Si Si O O Si O O O Si Si Si Si O O O O Si O O O Si O O O O O O O O Si O O O O O O O O O Si O Si O Si O Si O O O Hf O O Hf O Hf Hf Hf O O Hf Hf O Hf O O O Hf O Hf O O O O O Hf Hf O O Hf O Hf O O O O O O Hf Hf O O Hf O O O O O Hf O Hf O O O Hf O Hf O O O Hf Hf O O Hf O O O O O O O Ba O O Al Al Ba O Al O O O O Al Al Al O", "tags": "0111101011101010110111000111001100110100100001010011111111011110001000012122112121212112222112111121222122111121111221221211222222122112121121211111111111111111111", "positions_angstrom": [[6.169, 8.598, 8.597], [0.076, 10.312, 11.632], [9.891, 3.179, 9.749], [9.176, 0.629, 11.613], [8.438, 7.253, 12.497], [3.147, 6.063, 6.837], [2.973, 5.324, 11.364], [7.966, 6.501, 6.094], [5.665, 8.066, 10.061], [6.551, 0.187, 12.755], [9.147, 1.919, 12.521], [3.481, 0.656, 8.257], [8.616, 5.741, 13.064], [1.668, 5.991, 7.528], [5.368, 9.75, 12.096], [1.436, 3.488, 6.228], [9.883, 10.271, 14.79], [1.595, 9.864, 11.849], [7.749, 8.847, 8.788], [7.249, 3.374, 17.969], [4.946, 1.251, 10.267], [2.045, 8.546, 10.963], [9.06, 3.06, 6.574], [9.16, 4.525, 7.218], [2.323, 1.757, 8.445], [1.472, 5.175, 11.734], [4.324, 5.658, 12.294], [1.128, 7.554, 10.11], [2.502, 4.258, 5.215], [5.231, 5.897, 5.437], [8.916, 7.941, 9.44], [8.57, 7.273, 10.871], [0.892, 1.212, 8.966], [1.892, 6.64, 9.007], [5.629, 8.217, 11.694], [0.713, 4.037, 14.509], [6.396, 6.218, 6.581], [0.127, 8.975, 14.189], [6.425, 4.864, 7.518], [9.197, 1.808, 7.607], [6.614, 10.333, 14.315], [5.918, 7.503, 7.437], [6.14, 3.351, 6.941], [2.119, 2.193, 6.892], [5.834, 2.175, 8.011], [2.847, 2.642, 9.726], [3.899, 4.96, 5.865], [4.058, 5.156, 13.806], [10.445, 3.09, 5.634], [4.702, 3.563, 6.192], [0.661, 8.023, 15.402], [2.635, 0.511, 11.452], [0.569, 6.323, 11.141], [0.944, 4.254, 12.876], [4.42, 7.266, 12.208], [3.54, 1.779, 10.97], [3.698, 2.707, 12.242], [8.896, 0.786, 9.996], [7.493, 2.953, 6.059], [10.125, 6.654, 17.432], [6.873, 7.682, 12.631], [10.434, 8.505, 9.58], [1.52, 9.335, 13.398], [9.209, 6.753, 8.425], [0.376, 6.528, 6.607], [5.028, 0.92, 8.676], [7.905, 10.178, 12.009], [9.854, 1.72, 9.09], [5.696, 10.062, 8.176], [9.309, 6.097, 6.977], [1.32, 4.409, 7.588], [0.6, 6.592, 16.141], [7.058, 10.258, 21.781], [5.251, 8.56, 19.927], [1.804, 2.523, 23.547], [5.308, 3.894, 22.071], [9.755, 1.359, 17.364], [8.234, 4.956, 16.264], [3.56, 6.478, 23.174], [3.978, 5.796, 18.646], [1.807, 3.893, 22.074], [3.597, 2.044, 19.529], [8.807, 9.144, 22.074], [9.093, 1.154, 19.86], [5.31, 5.332, 23.598], [7.256, 2.087, 19.506], [7.162, 7.564, 19.477], [7.056, 7.732, 21.59], [0.06, 6.479, 23.174], [0.055, 7.731, 21.59], [8.807, 7.774, 23.547], [7.399, 0.376, 18.23], [1.954, 10.15, 17.867], [5.309, 10.583, 23.597], [0.03, 7.747, 19.363], [1.779, 8.873, 19.948], [6.793, 5.74, 18.823], [8.813, 3.698, 19.932], [1.804, 7.773, 23.549], [1.544, 1.181, 19.222], [1.807, 9.143, 22.075], [7.059, 6.479, 23.173], [3.552, 7.731, 21.591], [5.558, 4.754, 11.821], [0.058, 1.23, 23.172], [0.057, 10.257, 21.784], [0.082, 2.477, 19.423], [3.184, 8.444, 17.697], [5.38, 4.604, 16.681], [2.036, 5.996, 16.566], [0.054, 2.481, 21.588], [1.917, 3.614, 19.958], [7.286, 1.953, 15.794], [9.209, 1.457, 15.513], [8.759, 4.992, 18.283], [8.807, 10.582, 23.597], [3.551, 2.481, 21.588], [5.189, 3.333, 13.43], [0.059, 5.008, 21.784], [1.808, 10.582, 23.598], [1.599, 6.39, 19.395], [5.305, 2.524, 23.543], [8.734, 8.987, 19.83], [2.115, 4.795, 18.245], [1.81, 5.331, 23.599], [3.558, 1.23, 23.172], [8.805, 2.524, 23.543], [3.558, 5.007, 21.784], [5.305, 7.774, 23.545], [8.808, 3.895, 22.072], [3.644, 0.192, 18.781], [7.058, 1.23, 23.17], [3.557, 10.257, 21.784], [5.031, 10.462, 16.523], [0.162, 4.037, 18.044], [5.307, 9.145, 22.073], [3.342, 7.578, 19.469], [7.053, 2.483, 21.587], [5.186, 3.616, 19.83], [5.552, 10.018, 18.308], [8.809, 5.333, 23.597], [6.582, 8.303, 17.769], [7.058, 5.01, 21.782], [3.254, 3.045, 17.707], [6.915, 4.057, 14.362], [6.247, 1.783, 12.659], [0.112, 5.51, 14.97], [4.602, 6.987, 15.893], [8.98, 6.472, 19.645], [2.186, 0.779, 16.313], [5.42, 4.711, 18.442], [9.089, 10.412, 18.581], [7.996, 3.768, 11.118], [9.758, 3.291, 14.697], [3.045, 2.263, 16.062], [1.92, 3.357, 15.226], [-0.008, 9.383, 18.08], [9.56, 8.137, 13.271], [4.594, 2.212, 15.097], [5.857, 0.925, 15.416], [8.545, 4.795, 14.542], [6.831, 3.745, 16.215], [5.514, 1.138, 19.721]]}, "run_times": ["melt and quench of 2 cells with the learned potential PET-MAD, 64 runs (163 atoms): 2,420 to 5,878 s each on 4 vCPUs (AMD EPYC, Intel Xeon).", "r²SCAN relaxation, 127 runs (163 atoms): 106 to 1,000 s each on 16 vCPUs (AMD EPYC, Intel Xeon).", "HSE06 single point, 4 runs (163 atoms): 404 to 1,352 s each on 16 vCPUs (AMD EPYC, Intel Xeon)."]}